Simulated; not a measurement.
{"material": "amorphous SiO₂/largely crystalline HfO₂ with an oxide layer of U", "family": "dipole layers between amorphous silica and largely crystalline hafnia", "design": {"dopant": "U", "codopant": null, "share": 50}, "added_cations_1e14_per_cm2": {"U": 7.26}, "method": "Learned potentials made this structure. NEP89 quenched the two films, and PET-MAD relaxed them, and then, with every mass set to 25 u, melted the middle of the stack at 5000 K, held it at 3200 K for 4.5 ps, cooled it to 1400 K in 9 ps and then to 100 K, and relaxed it. r²SCAN at 500 eV (PAW, Γ point, dipole correction) then relaxed it for up to 12 steps, towards 0.12 eV/Å. Atoms tagged 0 stayed where the potentials put them, and those tagged 2 moved as one body. The undoped stacks' and crystalline oxides' values were calculated beforehand in the DFT code, with the same PAW files. A threshold shift is the vacuum step of a blank, which is the same stack with a layer of HfO₂, less this stack's.", "check_against_measurements": "This method missed its check: for six elements, differences between mean shifts were 0.32 V off, where 0.25 was allowed and predicting no change gives 0.44. That supports a large change's direction, and not its size. The other quantities are unchecked. No measured shift was compared for U.", "limits": "There is no silicon channel, gate metal or fixed charge, and the layer was put at the interface by hand. The potentials have no explicit long-range electrostatics. PET-MAD's energies favour large dipoles more than r²SCAN's do, so it probably exaggerates differences between layers. The slab's free faces can set its gap. The melt's height is fixed by an assumed volume for each oxide, which the added thickness mostly repeats.", "note": "This is one small glass. Its step scatters from glass to glass by 0.6 to 1.2 V, depending on the layer, so only the mean of many is a prediction. A state's shares are as the DFT code divides it among the atoms, and another division would give other shares.", "zero_of_the_shifts": "The blank only adds HfO₂ to HfO₂, which should shift nothing, yet its vacuum step lies 0.26 ± 0.05 V from that of the stack with no layer, for an unknown cause. So the zero of these shifts is unsure by about that much, and those from the blank were mostly more negative than the measured ones.", "threshold_shift_of_all_cells_V": {"mean": -0.264, "standard_error": 0.067, "cells": 119, "mean_from_the_stack_with_no_layer": -0.005}, "r2SCAN": {"vacuum_step_hafnia_less_silica_eV": -0.839, "slab_gap_eV": 1.003, "highest_filled_state_shares": {"Si": 0.0, "O": 0.95, "Hf": 0.04, "U": 0.0}, "lowest_empty_state_shares": {"Si": 0.0, "O": 0.11, "Hf": 0.0, "U": 0.89}, "threshold_shift_V": -0.777, "largest_force_left_eV_per_angstrom": 0.216, "dopants": {"U": {"effective_coordination_number": 3.94, "oxygen_bond_angstrom": 1.962, "share_of_its_oxygens_on_Si": 0.19, "share_of_its_oxygens_on_Hf": 0.53}}, "Si_O_Si_bridges": 44, "oxygens_on_one_Si": 8, "O_O_bonds": 0}, "structure_from_the_learned_potentials": {"cell_angstrom": [10.5, 10.5, 30.0], "elements": "Si O Si O O O O O O Si O O O O Si Si O Si O Si O O O O Si O Si Si O O Si O O Si Si Si O O O Si O Si O O O Si Si Si Si O O O O O O O O O O O Si Si O O Si O O Si O O O O Hf O O O O O O O O O O O Hf Hf Hf O Hf O O O O O Hf Hf O O Hf O Hf O O O Hf O O O O Hf Hf O O Hf O O O O Hf Hf O O Hf Hf O O Hf O O Hf O O O Hf Hf O O O Hf O Hf O Hf O O O U O O U O O O U O O O O U O O U O O O U O O O U O O O U O O", "tags": "11101010110010101110000110000110000010011010110111100110111000100001110011112122211211121222111221212222121122212221211121121112211112211221222211111111111111111111111111111111", "positions_angstrom": [[5.075, 10.13, 13.232], [10.446, 0.876, 10.006], [1.354, 8.283, 10.385], [9.895, 1.526, 5.929], [3.539, 9.92, 12.662], [2.95, 8.216, 5.207], [5.075, 6.198, 16.293], [3.954, 6.67, 8.631], [8.251, 4.477, 12.803], [9.98, 1.02, 11.57], [7.539, 0.433, 5.16], [5.524, 9.154, 5.132], [10.059, 6.335, 14.154], [8.316, 4.594, 7.572], [7.542, 9.715, 11.239], [4.426, 3.384, 8.454], [2.222, 5.746, 16.582], [7.202, 4.769, 8.771], [1.995, 2.304, 10.258], [0.412, 2.685, 6.472], [1.203, 8.597, 7.118], [1.874, 0.763, 8.096], [1.94, 2.366, 6.055], [6.905, 6.277, 9.315], [6.322, 7.207, 10.534], [10.326, 4.081, 5.907], [7.068, 9.426, 5.602], [8.041, 10.284, 8.201], [0.317, 2.795, 8.1], [5.368, 8.373, 9.843], [3.127, 3.154, 11.043], [9.375, 7.399, 7.152], [2.1, 6.208, 6.701], [9.219, 7.242, 5.535], [4.06, 9.236, 5.861], [2.875, 1.327, 6.906], [8.219, 2.877, 16.74], [3.12, 4.274, 8.126], [8.546, 5.795, 5.21], [8.87, 4.006, 11.368], [6.209, 10.151, 12.069], [1.636, 7.568, 5.928], [7.558, 8.095, 11.154], [5.764, 4.244, 8.101], [7.827, 4.039, 10.101], [4.508, 2.605, 13.897], [8.265, 1.59, 6.037], [4.1, 8.248, 8.871], [1.187, 5.489, 10.758], [4.427, 3.13, 10.066], [7.542, 10.273, 9.712], [0.289, 7.352, 5.002], [3.415, 0.221, 5.862], [10.223, 4.876, 11.024], [2.714, 8.676, 9.602], [9.588, 9.929, 7.866], [9.417, 2.459, 14.332], [9.283, 9.51, 18.012], [8.859, 10.386, 11.916], [7.849, 1.303, 7.616], [10.303, 8.498, 7.915], [2.657, 5.803, 8.176], [1.391, 5.8, 9.172], [7.112, 9.356, 7.234], [8.732, 4.411, 6.028], [4.313, 8.902, 7.412], [8.168, 8.371, 5.0], [1.01, 1.701, 9.12], [3.324, 2.702, 15.024], [0.057, 8.112, 9.443], [4.19, 2.051, 7.552], [7.878, 3.098, 5.536], [2.004, 8.516, 18.103], [0.744, 8.131, 16.53], [0.82, 6.017, 21.395], [2.152, 7.69, 14.209], [0.812, 4.301, 24.999], [5.83, 5.462, 18.81], [4.313, 4.301, 24.999], [0.813, 9.55, 24.999], [9.565, 1.892, 22.99], [6.582, 0.382, 19.253], [3.939, 3.518, 17.694], [7.813, 9.549, 24.998], [8.426, 10.27, 19.61], [3.932, 5.439, 17.832], [6.104, 4.802, 20.695], [4.314, 9.549, 24.999], [2.544, 6.782, 20.648], [6.064, 9.867, 23.179], [6.062, 1.894, 22.99], [9.564, 9.866, 23.178], [10.041, 0.505, 15.898], [3.636, 5.556, 13.848], [2.902, 1.898, 17.698], [2.563, 8.399, 24.57], [4.31, 7.109, 24.937], [6.252, 8.312, 17.771], [9.564, 3.15, 24.572], [8.375, 7.685, 16.117], [4.314, 5.734, 23.469], [7.816, 4.3, 25.0], [7.816, 7.108, 24.94], [4.315, 1.86, 24.946], [6.9, 6.56, 17.298], [2.563, 4.618, 23.181], [7.966, 0.762, 21.383], [1.122, 2.52, 16.93], [9.564, 4.614, 23.177], [6.064, 3.149, 24.572], [9.564, 8.398, 24.57], [4.234, 5.712, 21.364], [0.814, 7.108, 24.943], [4.315, 0.487, 23.474], [2.558, 7.145, 22.985], [2.142, 10.481, 18.502], [0.814, 1.859, 24.945], [4.314, 0.514, 21.33], [9.849, 3.194, 17.789], [2.712, 3.621, 20.998], [2.565, 1.897, 22.991], [7.145, 10.314, 16.054], [2.397, 0.205, 20.582], [2.564, 3.151, 24.574], [0.824, 3.313, 21.38], [2.31, 8.742, 20.387], [9.549, 2.58, 20.966], [6.065, 4.617, 23.181], [6.064, 7.142, 22.987], [6.065, 1.542, 20.823], [7.806, 5.786, 21.291], [7.402, 3.196, 20.716], [9.729, 4.221, 19.504], [7.815, 0.484, 23.472], [0.813, 5.736, 23.469], [9.289, 2.47, 11.585], [5.678, 3.714, 14.011], [7.814, 1.858, 24.941], [0.815, 0.487, 23.472], [7.324, 5.214, 15.703], [7.816, 5.734, 23.47], [9.567, 7.142, 22.987], [6.064, 8.399, 24.569], [2.565, 9.87, 23.182], [1.053, 9.469, 11.399], [5.153, 1.093, 13.978], [0.865, 6.153, 15.353], [8.433, 6.381, 18.573], [9.5, 1.576, 19.212], [1.277, 2.23, 14.606], [0.663, 0.6, 21.358], [2.646, 2.091, 19.696], [1.942, 0.494, 14.981], [5.381, 9.723, 16.513], [5.504, 6.418, 11.687], [5.222, 8.987, 14.363], [6.9, 6.921, 13.892], [3.393, 7.194, 18.762], [9.546, 6.546, 20.202], [2.421, 4.591, 11.281], [8.894, 8.447, 20.455], [5.317, 6.148, 13.877], [3.622, 8.935, 16.788], [0.664, 1.038, 12.739], [1.419, 6.983, 11.379], [1.647, 9.388, 13.379], [3.587, 2.608, 12.499], [10.034, 4.672, 16.337], [4.824, 3.204, 20.792], [8.253, 3.812, 14.875], [2.583, 4.94, 19.558], [1.077, 4.012, 14.146], [4.497, 0.946, 17.016], [9.306, 9.337, 16.012], [10.338, 9.096, 13.988], [0.703, 7.167, 19.149]]}, "structure_after_r2SCAN": {"cell_angstrom": [10.5, 10.5, 30.0], "elements": "Si O Si O O O O O O Si O O O O Si Si O Si O Si O O O O Si O Si Si O O Si O O Si Si Si O O O Si O Si O O O Si Si Si Si O O O O O O O O O O O Si Si O O Si O O Si O O O O Hf O O O O O O O O O O O Hf Hf Hf O Hf O O O O O Hf Hf O O Hf O Hf O O O Hf O O O O Hf Hf O O Hf O O O O Hf Hf O O Hf Hf O O Hf O O Hf O O O Hf Hf O O O Hf O Hf O Hf O O O U O O U O O O U O O O O U O O U O O O U O O O U O O O U O O", "tags": "11101010110010101110000110000110000010011010110111100110111000100001110011112122211211121222111221212222121122212221211121121112211112211221222211111111111111111111111111111111", "positions_angstrom": [[5.031, 10.248, 13.01], [10.411, 0.939, 9.996], [1.348, 8.287, 10.376], [9.895, 1.526, 5.929], [3.521, 10.122, 12.405], [2.95, 8.216, 5.207], [5.211, 6.803, 16.122], [3.954, 6.67, 8.631], [8.214, 4.665, 12.729], [9.916, 1.122, 11.535], [7.539, 0.433, 5.16], [5.524, 9.154, 5.132], [10.304, 6.566, 13.853], [8.316, 4.594, 7.572], [7.548, 9.79, 11.209], [4.426, 3.384, 8.454], [2.271, 6.155, 16.482], [7.189, 4.812, 8.74], [2.011, 2.288, 10.272], [0.412, 2.685, 6.472], [1.203, 8.597, 7.118], [1.874, 0.763, 8.096], [1.94, 2.366, 6.055], [6.916, 6.344, 9.253], [6.343, 7.269, 10.477], [10.326, 4.081, 5.907], [7.068, 9.426, 5.602], [8.041, 10.284, 8.201], [0.317, 2.795, 8.1], [5.364, 8.421, 9.819], [3.13, 3.172, 11.041], [9.375, 7.399, 7.152], [2.1, 6.208, 6.701], [9.219, 7.242, 5.535], [4.06, 9.236, 5.861], [2.875, 1.327, 6.906], [8.401, 3.192, 16.636], [3.12, 4.274, 8.126], [8.546, 5.795, 5.21], [8.83, 4.089, 11.329], [6.2, 10.352, 11.922], [1.636, 7.568, 5.928], [7.548, 8.174, 11.139], [5.764, 4.244, 8.101], [7.784, 4.11, 10.088], [4.568, 2.701, 13.906], [8.265, 1.59, 6.037], [4.089, 8.252, 8.863], [1.178, 5.503, 10.724], [4.432, 3.13, 10.073], [7.551, 10.329, 9.697], [0.289, 7.352, 5.002], [3.415, 0.221, 5.862], [10.225, 4.875, 10.991], [2.706, 8.679, 9.595], [9.588, 9.929, 7.866], [9.531, 2.855, 14.2], [9.442, 10.101, 17.742], [8.847, 10.456, 11.918], [7.849, 1.303, 7.616], [10.303, 8.498, 7.915], [2.657, 5.803, 8.176], [1.371, 5.804, 9.14], [7.112, 9.356, 7.234], [8.732, 4.411, 6.028], [4.313, 8.902, 7.412], [8.168, 8.371, 5.0], [1.02, 1.713, 9.117], [3.439, 2.867, 15.086], [0.045, 8.122, 9.447], [4.19, 2.051, 7.552], [7.878, 3.098, 5.536], [2.181, 9.099, 17.851], [0.942, 8.679, 16.226], [1.178, 6.76, 21.136], [2.282, 7.916, 13.964], [1.192, 5.057, 24.77], [6.012, 6.033, 18.587], [4.694, 5.058, 24.77], [1.193, 10.306, 24.771], [9.945, 2.648, 22.761], [6.889, 1.062, 19.096], [4.199, 4.063, 17.417], [8.193, 10.305, 24.77], [8.693, 10.913, 19.417], [4.113, 5.967, 17.668], [6.417, 5.516, 20.496], [4.695, 10.306, 24.77], [2.968, 7.41, 20.483], [6.444, 10.623, 22.951], [6.442, 2.65, 22.761], [9.945, 10.623, 22.95], [10.209, 0.89, 15.573], [3.747, 5.743, 13.882], [3.249, 2.397, 17.34], [2.943, 9.156, 24.341], [4.69, 7.866, 24.708], [6.461, 8.844, 17.461], [9.944, 3.906, 24.343], [8.686, 7.928, 15.938], [4.694, 6.491, 23.24], [8.196, 5.057, 24.771], [8.196, 7.864, 24.711], [4.695, 2.616, 24.718], [7.12, 7.045, 17.108], [2.943, 5.375, 22.952], [8.34, 1.484, 21.157], [1.311, 2.923, 16.702], [9.944, 5.37, 22.948], [6.444, 3.906, 24.344], [9.944, 9.155, 24.342], [4.744, 6.604, 21.142], [1.194, 7.864, 24.715], [4.695, 1.244, 23.245], [2.938, 7.902, 22.757], [2.43, 11.049, 18.218], [1.194, 2.615, 24.716], [4.638, 1.238, 21.089], [10.084, 3.653, 17.601], [2.982, 4.042, 20.81], [2.946, 2.653, 22.763], [7.289, 10.568, 15.541], [2.762, 0.776, 20.303], [2.944, 3.908, 24.345], [1.092, 4.029, 21.148], [2.518, 9.324, 20.102], [9.83, 3.244, 20.733], [6.445, 5.374, 22.953], [6.445, 7.899, 22.759], [6.404, 2.269, 20.625], [8.166, 6.475, 21.091], [7.742, 3.902, 20.49], [10.021, 4.781, 19.208], [8.195, 1.241, 23.243], [1.193, 6.493, 23.241], [9.171, 2.536, 11.577], [5.801, 3.723, 13.99], [8.194, 2.614, 24.713], [1.195, 1.243, 23.244], [7.27, 5.426, 15.703], [8.196, 6.49, 23.241], [9.947, 7.899, 22.759], [6.444, 9.156, 24.341], [2.945, 10.627, 22.954], [1.061, 9.509, 11.367], [5.067, 1.105, 13.97], [0.996, 6.475, 15.153], [8.569, 6.948, 18.488], [9.834, 2.133, 19.016], [1.304, 2.483, 14.507], [1.107, 1.302, 21.124], [2.965, 2.669, 19.383], [2.094, 0.759, 14.793], [5.509, 10.084, 16.088], [5.537, 6.488, 11.637], [5.219, 9.037, 14.061], [7.025, 7.112, 13.811], [3.54, 7.776, 18.474], [9.831, 7.21, 20.02], [2.417, 4.606, 11.243], [9.135, 9.117, 20.232], [5.411, 6.398, 13.837], [3.729, 9.456, 16.425], [0.647, 1.177, 12.661], [1.413, 6.985, 11.351], [1.692, 9.659, 13.299], [3.567, 2.704, 12.551], [10.081, 5.057, 16.054], [5.158, 3.934, 20.62], [8.247, 4.083, 14.798], [3.009, 5.542, 19.496], [1.256, 4.26, 14.021], [4.877, 1.32, 16.907], [9.45, 9.694, 15.803], [10.376, 9.246, 13.826], [0.747, 7.834, 18.803]]}, "run_times": ["melt and quench of 2 cells with the learned potential PET-MAD, 64 runs (176 atoms): 2,322 to 5,152 s each on 4 vCPUs (AMD EPYC, Intel Xeon).", "r²SCAN relaxation, 127 runs (176 atoms): 468 to 9,899 s each on 16 vCPUs (AMD EPYC, Intel Xeon).", "HSE06 single point, 4 runs (176 atoms): 691 to 1,403 s each on 16 vCPUs (AMD EPYC, Intel Xeon)."]}